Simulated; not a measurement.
{"material": "amorphous As₃₆Se₆₄", "family": "selector and phase-change alloys", "design": {"base": "Se", "second": "As", "second_percent": 36, "third": null, "third_percent": 0, "fourth": null, "fourth_percent": 0}, "nominal_atomic_percent": {"As": 36.0, "Se": 64.0}, "method": "One cell of this glass, which learned potentials quenched from the melt and DFT then relaxed. One cell's values scatter about the glass's. The melts were cooled under a load, which was chosen to bring six trial glasses near their measured densities. So fast a quench leaves more disorder than a real glass has, and the composition may really crystallise or unmix. VASP then calculated the cells in r²SCAN+rVV10 at one k-point, without spin. A cell counts as relaxed if no force is over 0.15 eV/Å. A learned potential proposes how the ions follow a strain or a field, and directions in which it slides are pinned. That can leave one cell's modulus a fifth too high. The moduli are Voigt's averages, an upper bound. Neighbours are counted within 0.4 Å of the sum of their covalent radii but not across four-membered rings, and their means are over the atoms. The mean bond length averages each kind of bond's median. The formation energy is from the elements' crystals and molecules, whose runs had their own cutoff and k-meshes, with no correction. The electrons' responses are plain r²SCAN's. The spectrum is of independent electrons on a finer mesh, with the empty bands raised by HSE06's shift. Tauc's line is fitted where α is 100,000 to 400,000 per cm. The index is at 1550 nm, from that spectrum alone. The index leaves out the defects' absorption, below the Tauc gap or under 0.25 eV in r²SCAN. A nearly gapless cell's index can be a fifth from the others'.", "check_against_measurements": {"summary": "Against measurements on chalcogenide films and glasses, this method's mean error, and its root-mean-square error in a change, were: density 3% low and 4% (32 cases, and 1 with no value); Young's modulus 14% low and 20% (32 cases); index 7% high and 11% (18 cases); dielectric constant κ 4% high and 24% (8 cases, and 2 with no value); Tauc gap 22% low and 29% (27 cases). Over amorphous materials of all sorts, they were 1% high and 2% for 50 bond lengths, and 1% high and 13% for 53 coordination numbers. Between like materials the Tauc gap did no better than predicting no change. There were too few cases to judge dielectric constant κ. No formation energy or thermal conductivity was compared.", "properties": {"density": {"bar": "met", "least_change_taken_as_resolved": "10%"}, "Young's modulus": {"bar": "missed, with an error in a change of 20%, against a bar of 13% and 44% for predicting no change", "least_change_taken_as_resolved": "22%"}, "refractive index": {"bar": "missed, with an error in a change of 11%, against a bar of 3.5% and 22% for predicting no change", "least_change_taken_as_resolved": "13%"}, "mean bond length": {"bar": "missed, with an error in a change of 2.7% among films, against a bar of 2% and 22% for predicting no change", "least_change_taken_as_resolved": "4%"}, "mean coordination number": {"bar": "missed, with an error in a change of 13% (15% among films), against a bar of 10% and 69% for predicting no change", "least_change_taken_as_resolved": "17%"}}, "failed": {"Tauc gap, between like materials": "an error in a change of 29%, against a bar of 9% and 24% for predicting no change"}}, "atoms_in_the_cell": {"As": 36, "Se": 64}, "density_g_per_cm3": 4.216, "youngs_modulus_gpa": 8.75, "mean_coordination": 2.36, "mean_bond_length_angstrom": 2.418, "formation_energy_ev_per_atom": -0.024, "bulk_modulus_gpa": 10.381, "shear_modulus_gpa": 3.218, "failures": [], "structure_from_the_learned_potential": {"cubic_cell_side_angstrom": 14.323, "positions_angstrom": {"As": [[4.496, 3.983, 7.059], [13.75, 5.43, 11.385], [3.644, 3.419, 2.724], [6.217, 10.666, 5.234], [6.138, 2.687, 10.195], [1.499, 2.69, 11.091], [12.754, 2.643, 3.074], [6.523, 2.264, 13.715], [9.552, 9.784, 4.412], [3.703, 8.368, 5.727], [12.455, 13.844, 0.253], [0.349, 13.745, 7.27], [12.825, 10.75, 7.578], [4.577, 8.858, 9.824], [9.067, 0.102, 5.306], [8.364, 5.409, 12.361], [5.162, 0.215, 2.04], [6.677, 9.808, 12.756], [9.217, 7.973, 0.713], [13.219, 4.498, 0.411], [3.608, 12.947, 6.776], [10.497, 8.328, 9.479], [1.652, 13.253, 0.398], [6.505, 2.356, 4.532], [3.101, 5.588, 9.761], [0.215, 9.677, 0.376], [9.823, 12.825, 10.431], [1.366, 7.695, 3.219], [7.578, 0.201, 8.836], [9.997, 12.277, 2.539], [12.191, 7.481, 3.424], [4.725, 11.214, 1.41], [13.039, 14.123, 5.458], [0.341, 2.676, 5.913], [9.286, 12.227, 13.842], [6.093, 8.038, 1.99]], "Se": [[3.55, 6.04, 5.08], [2.258, 11.453, 9.945], [1.808, 7.036, 8.272], [6.83, 8.613, 10.676], [9.063, 5.225, 8.586], [0.83, 13.521, 12.439], [3.449, 1.565, 1.111], [8.545, 3.004, 12.597], [11.622, 11.698, 13.787], [10.772, 7.958, 5.341], [12.465, 7.341, 8.456], [5.543, 13.101, 0.111], [6.774, 3.876, 6.371], [0.123, 3.417, 9.394], [14.075, 1.231, 12.026], [9.278, 14.143, 12.395], [6.04, 8.246, 5.359], [11.303, 8.827, 1.626], [4.173, 10.807, 11.147], [9.061, 10.232, 12.471], [3.185, 7.482, 11.238], [12.414, 1.853, 6.516], [13.793, 9.151, 9.083], [5.213, 5.842, 8.565], [5.418, 1.155, 11.872], [3.491, 2.237, 4.755], [2.986, 9.447, 3.634], [9.977, 0.363, 8.858], [6.976, 14.255, 6.513], [12.72, 7.404, 12.652], [3.11, 13.468, 9.112], [14.186, 2.418, 1.151], [10.571, 10.496, 8.374], [1.378, 4.717, 12.631], [1.502, 11.885, 6.239], [6.049, 3.88, 2.692], [8.75, 7.525, 8.004], [14.211, 9.184, 12.371], [6.932, 10.314, 2.056], [4.944, 11.023, 7.301], [11.267, 4.092, 1.82], [13.88, 9.168, 3.798], [0.658, 0.794, 4.39], [6.254, 7.698, 13.874], [14.035, 12.9, 1.8], [8.968, 2.331, 4.371], [1.398, 7.63, 0.821], [2.121, 10.995, 13.985], [10.137, 5.274, 10.638], [12.279, 3.916, 12.559], [7.593, 12.267, 9.675], [10.1, 6.028, 13.956], [10.768, 0.128, 1.891], [7.996, 13.165, 3.536], [13.359, 12.624, 8.97], [8.15, 6.979, 2.63], [1.535, 5.769, 6.354], [4.248, 2.206, 8.793], [5.26, 4.287, 13.657], [13.942, 4.347, 4.321], [11.249, 11.536, 4.473], [8.349, 10.596, 6.373], [3.961, 12.716, 3.15], [5.455, 4.798, 11.324]]}}, "structure_relaxed_by_dft": {"cubic_cell_side_angstrom": 14.507, "positions_angstrom": {"As": [[4.666, 4.219, 7.449], [0.053, 4.781, 11.531], [3.662, 3.479, 2.726], [6.202, 10.675, 5.171], [6.437, 2.991, 10.541], [1.558, 1.817, 11.346], [13.045, 2.54, 3.094], [6.912, 2.472, 14.053], [9.606, 9.925, 4.45], [3.583, 8.441, 5.415], [12.619, 13.963, 0.496], [0.389, 13.876, 7.218], [13.041, 10.918, 7.773], [4.424, 9.306, 10.044], [9.069, 0.194, 5.381], [8.461, 5.567, 12.607], [5.107, 0.096, 2.265], [6.757, 10.268, 12.797], [9.611, 8.354, 0.598], [13.587, 4.195, 0.318], [3.722, 12.978, 6.519], [10.553, 8.67, 9.521], [1.527, 13.027, 0.367], [6.49, 2.53, 4.705], [3.154, 5.92, 9.949], [14.356, 9.671, 0.61], [9.975, 13.115, 10.499], [1.276, 7.422, 3.025], [7.724, 0.418, 8.951], [10.023, 12.465, 2.655], [12.176, 7.468, 3.504], [4.852, 11.37, 1.135], [13.261, 14.291, 5.436], [0.611, 2.654, 5.832], [9.369, 12.605, 13.984], [6.278, 8.119, 1.68]], "Se": [[3.395, 6.046, 5.233], [2.391, 12.215, 9.97], [1.819, 7.268, 8.442], [6.759, 9.121, 10.668], [9.127, 5.486, 8.76], [0.454, 13.134, 12.702], [3.637, 1.57, 1.13], [8.875, 3.206, 12.805], [11.655, 11.897, 14.177], [10.789, 8.063, 5.399], [12.581, 7.595, 8.69], [5.748, 13.422, 0.231], [6.888, 4.003, 6.609], [0.376, 3.209, 9.736], [14.085, 0.775, 12.234], [9.609, 14.486, 12.521], [5.946, 8.25, 5.201], [11.486, 9.134, 1.877], [4.061, 11.293, 11.329], [9.134, 10.684, 12.484], [3.228, 7.76, 11.491], [12.828, 1.822, 6.602], [13.786, 9.418, 9.5], [5.326, 6.136, 8.841], [5.688, 1.472, 12.214], [3.477, 2.425, 4.809], [2.963, 9.15, 3.143], [10.125, 0.453, 8.889], [7.022, 0.04, 6.641], [12.664, 7.063, 12.825], [3.521, 13.881, 8.785], [14.505, 2.141, 1.203], [10.673, 10.782, 8.285], [1.821, 3.768, 12.838], [1.546, 11.93, 6.328], [6.044, 4.064, 2.871], [8.777, 7.779, 8.122], [13.201, 9.275, 12.935], [6.985, 10.412, 1.958], [4.961, 11.041, 7.219], [11.619, 3.938, 1.695], [14.094, 8.846, 4.024], [0.769, 0.707, 4.381], [6.467, 8.068, 13.748], [14.188, 12.823, 1.951], [8.916, 2.413, 4.404], [0.774, 7.475, 0.674], [1.812, 10.717, 14.138], [10.177, 5.645, 10.819], [12.642, 3.706, 12.631], [7.694, 12.671, 9.835], [10.626, 6.338, 14.116], [10.92, 0.115, 2.102], [8.026, 13.385, 3.646], [13.563, 12.896, 9.016], [8.41, 7.066, 2.213], [1.427, 5.913, 6.584], [4.456, 2.574, 9.272], [5.75, 4.582, 14.07], [14.277, 4.301, 4.263], [11.257, 11.72, 4.601], [8.296, 10.594, 6.375], [3.804, 12.596, 2.953], [5.817, 5.142, 11.723]]}}, "run_times": ["melt and quench on a learned NEP in LAMMPS, and an anneal on PET-MAD-S 1.6, 6 runs (100 atoms): 827 to 885 s each on 4 vCPUs (AMD EPYC, Intel Xeon).", "r²SCAN+rVV10 relaxation in VASP, 6 runs (100 atoms): 486 to 1,568 s each on 16 vCPUs (AMD EPYC).", "r²SCAN response to a field in VASP, 4 runs (100 atoms): 965 to 2,061 s each on 16 vCPUs (AMD EPYC).", "r²SCAN+rVV10 force constants in VASP, 4 runs (100 atoms): 371 to 847 s each on 16 vCPUs (AMD EPYC, Intel Xeon).", "r²SCAN+rVV10 elastic constants in VASP, 6 runs (100 atoms): 605 to 753 s each on 16 vCPUs (AMD EPYC, Intel Xeon).", "HSE06 levels in VASP, 4 runs (100 atoms): 133 to 297 s each on 16 vCPUs (AMD EPYC).", "r²SCAN optical spectrum in VASP, 4 runs (100 atoms): 310 to 749 s each on 16 vCPUs (AMD EPYC, Intel Xeon)."]}